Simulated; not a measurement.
{"formula": "Pt5ZnP", "space_group": "P4/mmm", "property": "plasma frequency and Fermi velocity", "method": {"name": "r²SCAN", "program": "The DFT code and BoltzTraP2 26.3.1", "known_error": "In our tests on 28 metals, its plasma frequencies missed the measured ones by 13% in the median and were mostly too high, most of all in the magnets Fe and FeSn, at 1.7 and 2.6 times the measured."}, "notes": ["BoltzTraP2 interpolated the bands from 450 irreducible k-points. The sums over the Fermi surface are at 300 K, without spin–orbit coupling. The plasma frequency is Drude's, unscreened. All electrons are taken to have one mean free path λ, which isn't calculated. Correlations that make electrons heavier are left out."], "values": {"plasma_frequency_eV": 4.31, "rms_fermi_velocity_1e5_m_per_s": 5.13, "resistivity_times_mean_free_path_1e-16_ohm_m2": 15.0, "lowest_plasma_frequency_eV": 4.24, "highest_plasma_frequency_eV": 4.35, "resistivity_times_mean_free_path_along_best_axis_1e-16_ohm_m2": 14.8, "resistivity_times_mean_free_path_along_worst_axis_1e-16_ohm_m2": 15.2}, "structure": {"cell": {"a": 3.888, "c": 6.944}, "sites": [["Pt", "1a", 0, 0, 0], ["Pt", "4i", 0, 0.5, 0.2908], ["Zn", "1c", 0.5, 0.5, 0], ["P", "1b", 0, 0, 0.5]], "relaxed_in": "r²SCAN", "starting_structure": "a calculated one from the Materials Project"}, "ground_state": {"method": "r²SCAN", "program": "dft", "energy_above_hull_meV_per_atom": 0, "magnetic_order": "none"}, "notes_on_the_results": {"notes": ["The plasma frequency is 4.35 eV in the ab plane and 4.24 along c, with a root mean square of 4.31.", "The resistivity times λ is 14.8 × 10⁻¹⁶ Ω m² in the ab plane and 15.2 along c, with a harmonic mean of 15.0."]}, "run_times": {"this_property": ["r²SCAN single point with band energies, 2 runs (7 atoms, 392 k-points): 8 s (bands at 84 k-points) and 11 s (bands at 192 k-points) on 4 vCPUs (AMD EPYC).", "r²SCAN single point with band energies, 3 runs (7 atoms, 392 k-points): from 8 s (bands at 320 k-points) to 15 s (bands at 450 k-points) on 16 vCPUs (AMD EPYC), summing to 35 s.", "BoltzTraP2, band interpolation and Boltzmann transport, 3 runs (7 atoms, 5 bands): from 5 s (84 irreducible k-points) to 8 s (450 irreducible k-points) on 4 vCPUs (AMD EPYC), summing to 19 s.", "Together these used 12 vCPU-minutes."]}}